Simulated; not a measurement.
{"formula": "Na5AmO6", "space_group": "C2/m", "property": "refractive index and optical absorption", "method": {"name": "r²SCAN by independent particles, moved to HSE06's gap, without excitons, local fields, phonons or spin–orbit coupling", "program": "dft", "known_error": "In our tests on 54 crystals with direct gaps over 1.2 eV, it missed the refractive index measured below the gap by 3% on average, while Abbe numbers were about a quarter too high, and absorption near the edge was often only half the measured."}, "notes": ["The onsets share the error of HSE06's gap. In our three tests on gaps that end in an empty f level, HSE06 without spin–orbit coupling lay 0 to 1.1 eV above the measured optical gap.", "Coordinates of k are in the reciprocal axes of the conventional cell.", "The remaining notes are on the crystal's structure and ground state.", "Nearly all the compounds of Am from which the hull is built are copies of like elements' compounds, so a missing competing phase is likelier than usual.", "In our tests against measurement, r²SCAN bound trivalent americium too weakly, by about 0.8 eV for each Am atom, and tetravalent by 0.4. So it can make americium divalent where it really isn't.", "The gap in r²SCAN is typically 20 to 30% too narrow, by our tests."], "caution": "Some of these results are doubtful; see the notes after them.", "structure": {"cell": {"a": 5.751, "b": 9.891, "c": 5.678, "beta": 110.51}, "sites": [["Na", "2a", 0, 0, 0], ["Na", "4g", 0, 0.326, 0], ["Na", "4h", 0, 0.1671, 0.5], ["Am", "2d", 0, 0.5, 0.5], ["O", "4i", 0.2913, 0, 0.709], ["O", "8j", 0.2171, 0.3563, 0.7228]], "relaxed_in": "r²SCAN", "starting_structure": "a guess, made by putting other elements into another crystal's structure, with its cell estimated from like compounds, by learned potentials and a fit to DFT's volumes"}, "values": {"refractive_index_at_long_wavelengths": 1.87, "electronic_permittivity": 3.51, "refractive_index_at_589_nm": 1.92, "birefringence_at_long_wavelengths": 0.009, "birefringence_at_589_nm": 0.01, "abbe_number": 24, "onset_of_direct_absorption_at_1_per_μm_eV": 3.93, "onset_of_direct_absorption_at_10_per_μm_eV": 4.84, "direct_absorption_at_589_nm_per_μm": 0, "efficiency_of_an_ideal_solar_cell_0.5_μm_thick_by_direct_absorption_percent": 0.1}, "ground_state": {"method": "r²SCAN", "program": "dft", "energy_above_hull_meV_per_atom": 3, "magnetic_order": "none"}, "notes_on_the_results": {"notes": ["Every transition is moved up by 2.29 eV, which makes the least direct gap 3.76 eV, as in HSE06. The band gap in HSE06 is 3.73 eV, and without phonons nothing is absorbed between the two.", "The transition across r²SCAN's least direct gap, at the zone-boundary point k = (0, 0, 0.5), is forbidden or nearly so: its Kane energy 2|p|²/m is under 0.01 eV. The first transition at that point whose mean Kane energy is 1 eV or more lies 3.06 eV higher.", "Some polarisation reaches 1 per μm at 3.84 eV, but from 4.00 to 4.70 eV none does, and only at 4.77 eV do they all. The first polarisation lies along b and the last at 24° from c, 90° apart. In between, the strongest absorption falls back to 0.00 per μm, at 4.17 eV.", "Up to 11 eV, the mean ε₂, smoothed by 0.1 eV, has peaks of 7.5 at 5.1 eV, 1.7 at 6.2 eV and 7.7 at 7.3 eV.", "The shift exceeds the gap that it corrects, so the strength of the absorption near the edge is uncertain. If p, d or f levels of Am form a band edge, spin–orbit coupling mixes them, which can brighten a weak or forbidden transition, though not one that parity forbids, and can shrink the spread between polarisations. r²SCAN misplaces the f levels of Am, so the transitions from or to them are unreliable.", "Spin–orbit coupling, which is left out, narrows the least direct gap by 0.55 eV, and may move the onsets by as much. A solar cell's efficiency could be far from this one.", "A weaker band lies below the main absorption, and the onset at 1 per μm may be either's."]}, "run_times": {"this_property": ["HSE06 single point with band energies (12 atoms, 5×5×5 k-mesh, bands at 5 k-points): 56 s on 16 vCPUs (AMD EPYC).", "r²SCAN single point with independent-particle optics, 2 runs (12 atoms, 5×5×5 k-mesh): 24 s (1 k-point for the optics, 28 empty bands) and 7.1 min (47 empty bands, k·p interpolation between the k-points) on 4 vCPUs (Intel Xeon).", "Together these used 45 vCPU-minutes."]}}